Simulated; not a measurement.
{"formula": "K5Te3", "space_group": "I4/m", "property": "band gap", "method": {"name": "HSE06, without phonons or spin–orbit coupling, but for the values that name the coupling", "program": "dft"}, "notes": ["HSE06's band edges were sought on its k-mesh, at points where the ground state's bands lie at or near their edges, and where its own levels pointed to a narrower gap. So a place that symmetry doesn't fix is usually taken from those bands, and is only rough.", "The change that spin–orbit coupling makes to the gap is from HSE06 made self-consistent with it.", "In our tests on 16 gaps under 4 eV, HSE06 with the coupling was 0.2 eV narrower than measured on average, and it can be 1 eV narrower in an ionic crystal.", "Coordinates of k are in the reciprocal axes of the conventional cell."], "structure": {"cell": {"a": 13.618, "c": 6.384}, "sites": [["K", "4d", 0, 0.5, 0.25], ["K", "8h", 0.088, 0.2191, 0], ["K", "8h", 0.2749, 0.4094, 0], ["Te", "4e", 0, 0, 0.2797], ["Te", "8h", 0.1558, 0.6561, 0]], "relaxed_in": "r²SCAN+rVV10", "starting_structure": "a measured one from the Crystallography Open Database"}, "values": {"band_gap_eV": 0.89, "gap_type": "indirect", "valence_top_at": "zone-boundary point k = (1, 0, 0)", "conduction_bottom_at": "zone-boundary point k = (0.5, 0, 0.5)", "least_direct_gap_eV": 0.96, "least_direct_gap_at": "near k = (0, 0, 0.5)", "band_gap_with_spin_orbit_eV": 0.77, "least_direct_gap_with_spin_orbit_eV": 0.89}, "ground_state": {"method": "r²SCAN+rVV10", "program": "dft", "energy_above_hull_meV_per_atom": 0, "band_gap_eV": 0.4, "band_gap_with_spin_orbit_eV": 0.32, "magnetic_order": "none"}, "notes_on_the_results": {"on_the_method": {"known_error": "In our tests on 27 semiconductors to which it gave under 1 eV, HSE06 missed the measured gap by 0.2 eV on average."}}, "run_times": {"this_property": ["HSE06 single point with band energies (16 atoms, 24 k-points, bands at 3 k-points): 34 s on 32 vCPUs (Intel Xeon).", "HSE06 single point with band energies (16 atoms, 3×3×3 k-mesh, bands at 3 k-points): 37 s on 16 vCPUs (AMD EPYC).", "HSE06+SOC single point with band energies (16 atoms, 3×3×3 k-mesh, bands at 3 k-points): 11 min on 8 vCPUs (Intel Xeon).", "Together these used 1.9 vCPU-hours."]}}